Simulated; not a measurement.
{"formula": "YScIr2", "space_group": "P4/mmm", "property": "surface energy and work function", "of": {"face": "(0 0 1)", "termination": "half a plane of Y, with Ir at 1.85 Å beneath it as cut"}, "method": {"name": "r²SCAN on a slab", "program": "dft", "known_error": "In our r²SCAN tests, work functions were 0.2 eV too low on average and up to 0.7 (37 faces of 16 crystals), and five elements' mean surface energies within 21% of measurement; compounds' are untested."}, "notes": ["The surface stress is rough: in our test on one face of a metal, it went from 0.8 to 1.9 N/m with the mesh and the thickness.", "The cut leaves half of one plane on each side, and a face that ends in a whole plane can have very different values.", "The cut breaks 37.6 Y–Ir (2.96 Å), 18.8 Y–Y (3.26 Å) and 9.4 Y–Sc (3.42 Å) bonds per nm², for the two new faces together.", "The slab is bare and stoichiometric. A learned potential (PET-OMat) chose its cut and starting positions, from which r²SCAN relaxed it. A reconstruction may have been missed, and no other thickness was tried.", "The values leave out spin–orbit coupling."], "values": {"surface_energy_J_per_m2": 1.85, "work_function_eV": 2.15, "tensile_surface_stress_averaged_over_directions_N_per_m": 4.0, "outer_atoms_move_out_from_slab_middle_A": {"Y": -0.28}}, "structure": {"cell": {"a": 3.262, "c": 6.844}, "sites": [["Y", "1a", 0, 0, 0], ["Sc", "1b", 0, 0, 0.5], ["Ir", "2h", 0.5, 0.5, 0.2703]], "relaxed_in": "r²SCAN", "starting_structure": "a calculated one from the Alexandria database", "slab": {"atoms": 16, "thickness_A": 13.7, "surface_cell": {"a": 4.61, "b": 4.61, "gamma": 90.0}}}, "ground_state": {"method": "r²SCAN", "program": "dft", "energy_above_hull_meV_per_atom": 28, "magnetic_order": "none"}, "run_times": {"this_property": ["The learned potential PET-OMat, first guess at the structure, which DFT may not use (4 atoms): 11 s on 4 vCPUs (AMD EPYC).", "The learned potential PET-OMat, screening and relaxations of candidate slabs, 4 runs (at most 112 atoms): from 16 s (1 face) to 2.4 min (14 faces) on 16 vCPUs, summing to 3.8 min.", "r²SCAN relaxation in a fixed cell, 5 runs (cell with vacuum): from 25 s (16 atoms, 64 k-points, 4 steps) to 97 s (20 atoms, 72 k-points, 5 steps) on 16 vCPUs (Intel Xeon), summing to 5.3 min.", "r²SCAN single point, 5 runs: from 14 s (8 atoms, 1,620 k-points) to 4.8 min (40 atoms, 81 k-points, cell with vacuum) on 16 vCPUs (Intel Xeon), summing to 9.3 min.", "r²SCAN single point, 4 runs: from 38 s (8 atoms, 1,440 k-points) to 86 s (16 atoms, 144 k-points, cell with vacuum) on 4 vCPUs (Intel Xeon), summing to 3.6 min.", "Together these used 5.1 vCPU-hours.", "These runs were for 5 cuts of its faces together."]}}